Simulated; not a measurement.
{"formula": "Ti3Pd4Zn4", "space_group": "Immm", "property": "electric field gradients and quadrupole couplings", "method": {"name": "r²SCAN", "program": "our DFT code", "known_error": "In our tests on 74 crystals, none a known magnet or with a U, 83 quadrupole couplings lay typically 10% from the measured ones, but small ones can be far off, and in four salts with nearly degenerate d orbitals Fe's Mössbauer splittings were mostly 1.6 to 3 times too large."}, "notes": ["The gradients are for atoms at rest. Vzz is the tensor's principal value of largest size. A coupling is the size of eQVzz/h, for the isotope's tabulated quadrupole moment Q (Stone, IAEA, INDC(NDS)-0833, 2021). A site's number counts its element's sites in the structure's order.", "The gradients are those of the magnetic state, whose order, uneven filling of the orbitals or slight distortion can give a site a gradient or an asymmetry that the structure's symmetry forbids. Where it makes a site's atoms differ, the largest is given. An NQR line leaves out the hyperfine field of that order, which would split it."], "caution": "Some of these results are doubtful; see the notes after them.", "structure": {"cell": {"a": 3.191, "b": 3.302, "c": 30.856}, "sites": [["Ti", "2a", 0, 0, 0], ["Ti", "4i", 0, 0, 0.3625], ["Pd", "4i", 0, 0, 0.1829], ["Pd", "4i", 0, 0, 0.4532], ["Zn", "4i", 0, 0, 0.0907], ["Zn", "4i", 0, 0, 0.2717]], "relaxed_in": "r²SCAN", "starting_structure": "a calculated one from the Alexandria database"}, "values": {"sites": {"Ti1": {"Vzz_1e21_V_per_m2": 1.83, "asymmetry": 0.02, "isotope": "49Ti", "quadrupole_coupling_size_MHz": 10.9, "highest_NQR_line_MHz": 2.34}, "Ti2": {"Vzz_1e21_V_per_m2": 1.19, "asymmetry": 0.7, "isotope": "49Ti", "quadrupole_coupling_size_MHz": 7.11, "highest_NQR_line_MHz": 1.44}, "Pd1": {"Vzz_1e21_V_per_m2": -3.64, "asymmetry": 0.5, "isotope": "105Pd", "quadrupole_coupling_size_MHz": 58.1, "highest_NQR_line_MHz": 16.7}, "Pd2": {"Vzz_1e21_V_per_m2": -2.51, "asymmetry": 0.92, "isotope": "105Pd", "quadrupole_coupling_size_MHz": 40.0, "highest_NQR_line_MHz": 10.7}, "Zn1": {"Vzz_1e21_V_per_m2": -0.81, "asymmetry": 0.26, "Vzz_axis": "along c (along its bonds to Pd and Ti)", "isotope": "67Zn", "quadrupole_coupling_size_MHz": 2.38, "highest_NQR_line_MHz": 0.705}, "Zn2": {"Vzz_1e21_V_per_m2": -2.93, "asymmetry": 0.03, "Vzz_axis": "along c (along its bonds to Pd and Ti)", "isotope": "67Zn", "quadrupole_coupling_size_MHz": 8.64, "highest_NQR_line_MHz": 2.59}}}, "ground_state": {"method": "r²SCAN", "program": "our DFT code", "energy_above_hull_meV_per_atom": 38, "magnetic_order": "antiferromagnetic"}, "notes_on_the_results": {"notes": ["The gradient at Pd1 and Pd2 is what is left of large parts that cancel. In our repeats of gradients over 0.3 × 10²¹ V/m² that passed our other checks, our DFT code's and VASP's sizes differed by over a quarter at 3 of 36 sites of Pd and 12 of 55 of Pt.", "At Ti1, Ti2, Pd1 and Pd2, a coarser mesh of k-points may change the gradient by up to a quarter, or by 0.04 × 10²¹ V/m² where it is small.", "Where the asymmetry is near 1, Vzz's sign and axis say little.", "The remaining notes are on the crystal's structure and ground state.", "DFT often gives a metal weak moments that the real one lacks, so this one's may not be real."]}, "run_times": {"this_property": ["Our DFT code, r²SCAN single point with electric field gradients, 2 runs (22 atoms, spin-polarised): 62 s (320 k-points) and 2.1 min (600 k-points) on 16 vCPUs (AMD EPYC)."]}}